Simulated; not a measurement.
{"formula": "Ba3W2O9", "space_group": "R-3c", "property": "point defect", "of": {"defect": "interstitial H"}, "method": {"name": "HSE06 supercell at one k-point, with the atoms held where r²SCAN left them after a search in PBEsol, and corrected for its size", "program": "VASP 6.6.1, with our DFT code for the band gap and the permittivities, and pydefect 0.10.1 for the correction", "known_error": "Hydrogen's levels were 0.09 eV from measured ones on average in eight semiconductors, though in wide gaps it came out deep where a shallow state is also seen."}, "notes": ["Charges from +1 to −1 were calculated, in a supercell of 56 atoms whose images lie 10.2 Å apart. There, at one mean-value k-point, away from Γ, VASP relaxed twelve defect structures with PBEsol, and then, with r²SCAN, the best at each charge that the defect held. A relaxation stops, often at its first step in the second functional, once it is predicted to gain under 4 meV more in the first or 8 meV in the second, and that gain is counted. One that runs out of steps may have up to 50 meV left. The size correction (after Kumagai and Oba) uses a static permittivity of 17.2 to 18.2 by axis.", "Only its likeliest places were calculated, so a lower one may have been missed. Only the nearest neighbours are listed, so longer bonds may be left out.", "In such a compound of W, HSE06's gap may be too wide as well as too narrow, and the levels' depths err with it.", "The remaining notes are on the crystal's structure and ground state.", "In a wide-gap oxide of Ti, V, Nb, Ta, Mo or W, the gap in r²SCAN is typically 0 to 15% below the measured edge of absorption, by our tests."], "structure": {"cell": {"a": 10.158, "c": 13.996}, "sites": [["Ba", "18e", 0.3291, 0, 0.25], ["W", "12c", 0, 0, 0.145], ["O", "18e", 0.8549, 0, 0.25], ["O", "36f", -0.0014, 0.1604, 0.0897]], "relaxed_in": "r²SCAN", "starting_structure": "a measured one from the Crystallography Open Database"}, "values": {"host_band_gap_eV": 5.01, "stable_charges": [1, -1], "transition_levels": [{"charges": "+1/-1", "above_valence_band_eV": 3.95, "below_conduction_band_eV": 1.06}]}, "ground_state": {"method": "r²SCAN", "program": "our DFT code", "energy_above_hull_meV_per_atom": 0, "magnetic_order": "none"}, "notes_on_the_results": {"notes": ["VASP then ran HSE06 on four of the defect's structures and on the perfect cell, with the atoms held. Those are the states that were stable in r²SCAN or might become so, and the hybrid hasn't tested any other charge. The valence-band top is the perfect cell's highest level, moved by r²SCAN's step from its k-point to the true top, and the gap of 5.0 eV is HSE06's by our DFT code. These values leave out spin–orbit coupling, which narrows the ground state's gap by 0.05 eV.", "As the Fermi level rises through the gap, the defect's charge goes from +1 to −1. (+1/−1) lies 3.95 eV above the valence-band top and 1.06 eV below the conduction-band bottom. It takes more than one electron at once (negative U), and there the charge 0 lies 0.31 eV higher.", "Counting from the valence-band top, the study from r²SCAN's energies, in the same gap, has (+1/−1) at 3.83 eV.", "At a charge of +1, it has 1 O at 0.99 Å. At a charge of −1, it has 2 W at 1.82 Å and 6 O at 2.16 Å."]}, "run_times": {"this_property": ["Our DFT code, HSE06 single point with band energies (28 atoms, 3×3×3 k-mesh, bands at 2 k-points): 1.7 min on 16 vCPUs (AMD EPYC).", "Our DFT code, r²SCAN single point with band energies (28 atoms, 54 k-points, bands at 4 k-points): 16 s on 4 vCPUs (AMD EPYC).", "Our DFT code, r²SCAN DFPT Γ-point phonons, permittivity and Born charges with their ground state (28 atoms, 3×3×3 k-mesh, further k-points of its own for the field's response): 56 s on 16 vCPUs (AMD EPYC).", "pydefect, finite-size charge corrections, 19 runs: 2 to 3 s each on 4 vCPUs (AMD EPYC), summing to 42 s.", "Its runs, timed or not, include those on the perfect crystal, and the semilocal search for the defect's structures."]}}